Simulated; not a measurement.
{"formula": "Pb3TeSe2", "space_group": "C2/c", "property": "Bader charges", "method": {"name": "r²SCAN+rVV10, with Bader's analysis of the density", "program": "our DFT code", "known_error": "In our tests on over 100 crystals, our DFT code's and VASP's mean charges of an element differed by 0.01 e in the median, and by about 0.3 e at most, in perchlorates, where our DFT code's match a calculation with all the electrons."}, "notes": ["A Bader charge is not an oxidation state: in a salt it's usually smaller, and in an alloy it also counts how the atoms share the space.", "Our own script averages the atoms' charges, and gives any maximum of the density on a bond between two like atoms of a non-metal or metalloid to those atoms.", "The values leave out spin–orbit coupling.", "The remaining notes are on the crystal's structure and ground state.", "Without spin–orbit coupling, the gap in r²SCAN+rVV10 of a compound of Pb, Bi or Po can be far wider than the real one, as it is in PbTe and Bi₂Te₃.", "With spin–orbit coupling a gap in r²SCAN+rVV10 is usually too narrow, so it needn't be nearer the real one than the gap without."], "values": {"mean_charges_e": {"Pb": 0.88, "Te": -0.77, "Se": -0.94}, "mean_basin_volumes_Å3": {"Pb": 26.4, "Te": 39.0, "Se": 32.9}}, "structure": {"cell": {"a": 7.653, "b": 13.313, "c": 7.665, "beta": 109.5}, "sites": [["Pb", "4c", 0.25, 0.25, 0], ["Pb", "8f", 0.2342, 0.0889, 0.5001], ["Te", "4e", 0, 0.5781, 0.25], ["Se", "4e", 0, 0.2562, 0.25], ["Se", "4e", 0, 0.9149, 0.25]], "relaxed_in": "r²SCAN+rVV10", "starting_structure": "a calculated one from the Alexandria database"}, "ground_state": {"method": "r²SCAN+rVV10", "program": "our DFT code", "energy_above_hull_meV_per_atom": 16, "magnetic_order": "none"}, "run_times": {"this_property": ["Our DFT code, r²SCAN+rVV10 single point with Bader charges (12 atoms, 5×5×5 k-mesh): 14 s on 16 vCPUs (Intel Xeon)."]}}